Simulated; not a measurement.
{"material": "amorphous Al₅₄Ca₄₆ oxide", "family": "silicate glasses and oxynitrides", "design": {"base": "Al", "second": "Ca", "second_percent": 46, "third": null, "third_percent": 0, "fourth": null, "fourth_percent": 0, "nitrogen": 0}, "nominal_atomic_percent": {"Al": 23.79, "Ca": 20.26, "O": 55.95}, "method": "One cell of this glass, which learned potentials quenched from the melt and DFT then relaxed. One cell's values scatter about the glass's. Springs kept the hot anions from pairing. So fast a quench leaves more disorder than a real glass has, and the composition may really crystallise or unmix. VASP then calculated the cells in r²SCAN+rVV10 at one k-point, without spin. A cell counts as relaxed if no force is over 0.15 eV/Å. A learned potential proposes how the ions follow a strain or a field, and directions in which it slides are pinned. That can leave one cell's modulus a fifth too high. The moduli are Voigt's averages, an upper bound. Neighbours are counted within 1.32 times the cation's usual distance to its three nearest anions, and their means are over the cations. The mean bond length averages each kind of bond's median. The formation energy is from the elements' crystals and molecules, whose runs had their own cutoff and k-meshes, with no correction. The electrons' responses are plain r²SCAN's. The spectrum is of independent electrons on a finer mesh, with the empty bands raised by HSE06's shift. Tauc's line is fitted where α is 30,000 to 200,000 per cm, and no gap is given where it ends well below the cells' lowest transitions. The index is at 633 nm, from ε∞ in a finite field, with that spectrum's dispersion.", "check_against_measurements": {"summary": "Against measurements on dense films and bulk glasses of oxides and oxynitrides, this method's mean error, and its root-mean-square error in a change, were: density 1% low and 5% (45 cases); Young's modulus 18% low and 21% (29 cases); index 1% high and 3% (34 cases); dielectric constant κ 3% low and 37% (76 cases); Tauc gap 13% low and 23% (31 cases, and 1 with no value). Over amorphous materials of all sorts, they were 1% high and 2% for 50 bond lengths, and 1% high and 13% for 53 coordination numbers. No formation energy or thermal conductivity was compared.", "properties": {"density": {"bar": "met", "least_change_taken_as_resolved": "12%"}, "Young's modulus": {"bar": "missed, with an error in a change of 21% (23% among films), against a bar of 11% and 64% for predicting no change", "least_change_taken_as_resolved": "26%"}, "refractive index": {"bar": "missed, with an error in a change of 4.1% among films, against a bar of 3.5% and 19% for predicting no change", "least_change_taken_as_resolved": "7%"}, "dielectric constant κ": {"bar": "missed, with an error in a change of 37% (45% among films), against a bar of 15% and 90% for predicting no change", "least_change_taken_as_resolved": "57%"}, "Tauc gap": {"bar": "missed, with an error in a change of 23%, against a bar of 9% and 39% for predicting no change", "least_change_taken_as_resolved": "26%"}, "mean bond length": {"bar": "missed, with an error in a change of 2.7% among films, against a bar of 2% and 22% for predicting no change", "least_change_taken_as_resolved": "4%"}, "mean coordination number": {"bar": "missed, with an error in a change of 13% (15% among films), against a bar of 10% and 69% for predicting no change", "least_change_taken_as_resolved": "17%"}}}, "atoms_in_the_cell": {"Al": 24, "Ca": 20, "O": 56}, "density_g_per_cm3": 3.013, "youngs_modulus_gpa": 102.888, "mean_coordination": 4.977, "mean_bond_length_angstrom": 2.116, "formation_energy_ev_per_atom": -3.282, "bulk_modulus_gpa": 81.919, "shear_modulus_gpa": 39.858, "failures": [], "structure_from_the_learned_potential": {"cubic_cell_side_angstrom": 10.906, "positions_angstrom": {"Al": [[10.355, 4.76, 0.388], [8.938, 5.953, 5.9], [2.626, 1.461, 9.243], [4.799, 3.902, 5.367], [1.956, 4.285, 6.272], [5.76, 0.574, 10.13], [6.455, 6.699, 4.596], [4.404, 10.149, 8.014], [9.701, 6.783, 2.695], [2.139, 7.208, 2.242], [9.634, 9.655, 2.014], [7.58, 3.55, 6.864], [8.52, 0.567, 8.106], [10.712, 2.02, 1.619], [10.669, 0.064, 10.224], [0.501, 0.334, 4.136], [3.426, 6.607, 5.125], [4.586, 3.068, 0.345], [0.314, 5.876, 8.368], [2.793, 7.67, 8.003], [9.236, 10.305, 5.311], [4.945, 1.774, 2.956], [8.276, 5.528, 8.901], [8.036, 0.982, 2.796]], "Ca": [[4.854, 6.146, 2.303], [5.722, 6.979, 7.919], [2.742, 5.192, 10.558], [6.384, 0.652, 5.528], [8.19, 2.404, 10.26], [0.43, 8.11, 10.806], [10.776, 2.412, 6.99], [2.073, 3.545, 2.991], [0.883, 10.251, 7.331], [6.25, 9.476, 2.48], [7.34, 6.091, 0.805], [2.974, 1.446, 5.678], [0.612, 7.954, 4.768], [8.812, 8.452, 7.808], [7.542, 9.154, 10.61], [5.018, 3.195, 8.378], [2.372, 10.776, 1.35], [4.359, 8.476, 10.587], [3.922, 9.433, 4.809], [8.307, 3.968, 3.434]], "O": [[9.345, 2.131, 2.71], [10.001, 1.493, 0.129], [0.431, 7.321, 2.444], [1.041, 1.282, 2.711], [5.059, 4.721, 0.555], [3.702, 6.683, 9.133], [2.523, 8.367, 0.981], [7.399, 0.326, 9.458], [8.687, 4.223, 5.715], [5.631, 9.09, 8.691], [3.749, 7.614, 6.505], [2.859, 9.381, 8.389], [7.006, 5.771, 3.214], [0.39, 5.812, 10.186], [1.588, 0.478, 10.241], [7.391, 6.794, 6.098], [4.173, 2.914, 4.101], [5.946, 2.313, 10.438], [5.914, 7.703, 1.038], [6.952, 4.665, 8.102], [10.303, 9.891, 3.639], [8.068, 10.476, 6.767], [9.531, 6.032, 7.668], [7.639, 7.026, 9.467], [3.655, 3.889, 6.694], [3.877, 2.102, 1.602], [4.819, 0.164, 3.585], [8.184, 10.623, 1.574], [0.07, 10.064, 0.965], [0.933, 4.419, 7.692], [9.692, 6.499, 4.438], [1.84, 10.432, 4.952], [5.654, 8.13, 4.148], [4.345, 0.748, 9.026], [2.677, 5.583, 1.907], [6.683, 2.126, 2.893], [6.121, 2.984, 6.093], [1.954, 1.455, 7.645], [10.231, 0.646, 8.499], [8.936, 4.528, 10.185], [8.869, 8.055, 1.778], [8.318, 2.296, 7.777], [7.91, 10.796, 4.175], [4.923, 5.615, 4.901], [5.384, 10.386, 0.481], [2.925, 7.627, 3.769], [1.951, 5.758, 5.354], [0.496, 3.589, 1.168], [1.075, 7.386, 7.998], [10.141, 8.985, 6.161], [10.356, 0.795, 5.485], [3.31, 3.024, 9.926], [9.809, 9.347, 9.666], [4.558, 10.825, 6.445], [9.387, 5.336, 1.757], [1.39, 3.028, 5.209]]}}, "structure_relaxed_by_dft": {"cubic_cell_side_angstrom": 10.893, "positions_angstrom": {"Al": [[10.344, 4.758, 0.39], [8.942, 5.945, 5.899], [2.628, 1.458, 9.227], [4.798, 3.899, 5.356], [1.947, 4.277, 6.264], [5.752, 0.575, 10.128], [6.454, 6.698, 4.596], [4.397, 10.131, 8.007], [9.687, 6.773, 2.69], [2.133, 7.199, 2.238], [9.627, 9.636, 2.003], [7.571, 3.542, 6.856], [8.505, 0.562, 8.102], [10.714, 2.021, 1.617], [10.659, 0.064, 10.214], [0.499, 0.333, 4.132], [3.421, 6.602, 5.122], [4.586, 3.075, 0.341], [0.309, 5.869, 8.358], [2.785, 7.661, 7.995], [9.216, 10.29, 5.3], [4.939, 1.782, 2.946], [8.257, 5.518, 8.893], [8.028, 0.987, 2.782]], "Ca": [[4.846, 6.145, 2.307], [5.707, 6.958, 7.922], [2.736, 5.184, 10.548], [6.367, 0.647, 5.524], [8.184, 2.398, 10.254], [0.466, 8.115, 10.761], [10.764, 2.399, 6.987], [2.075, 3.55, 2.991], [0.875, 10.234, 7.325], [6.235, 9.47, 2.476], [7.314, 6.062, 0.804], [2.968, 1.436, 5.664], [0.614, 7.962, 4.762], [8.774, 8.445, 7.788], [7.543, 9.122, 10.604], [5.012, 3.183, 8.358], [2.396, 10.759, 1.344], [4.364, 8.459, 10.575], [3.919, 9.427, 4.798], [8.314, 3.966, 3.439]], "O": [[9.343, 2.129, 2.707], [9.998, 1.497, 0.128], [0.426, 7.329, 2.434], [1.051, 1.273, 2.706], [5.061, 4.731, 0.549], [3.693, 6.671, 9.124], [2.534, 8.351, 0.974], [7.389, 0.314, 9.457], [8.687, 4.216, 5.716], [5.626, 9.071, 8.678], [3.742, 7.615, 6.498], [2.851, 9.369, 8.387], [7.0, 5.76, 3.219], [0.385, 5.812, 10.171], [1.595, 0.466, 10.225], [7.392, 6.784, 6.097], [4.165, 2.916, 4.091], [5.945, 2.313, 10.427], [5.911, 7.692, 1.043], [6.936, 4.659, 8.089], [10.28, 9.884, 3.634], [8.051, 10.465, 6.756], [9.516, 6.024, 7.667], [7.615, 7.016, 9.457], [3.648, 3.879, 6.68], [3.866, 2.112, 1.595], [4.802, 0.174, 3.581], [8.179, 10.611, 1.564], [0.079, 10.044, 0.96], [0.927, 4.411, 7.685], [9.691, 6.492, 4.434], [1.83, 10.404, 4.955], [5.659, 8.134, 4.149], [4.347, 0.748, 9.009], [2.672, 5.573, 1.906], [6.675, 2.134, 2.868], [6.116, 2.975, 6.078], [1.955, 1.446, 7.629], [10.218, 0.64, 8.488], [8.922, 4.527, 10.179], [8.843, 8.044, 1.785], [8.297, 2.29, 7.78], [7.891, 10.793, 4.165], [4.921, 5.617, 4.906], [5.339, 10.382, 0.493], [2.927, 7.619, 3.761], [1.948, 5.753, 5.348], [0.505, 3.593, 1.17], [1.068, 7.381, 7.987], [10.114, 8.967, 6.15], [10.34, 0.789, 5.483], [3.311, 3.021, 9.908], [9.795, 9.331, 9.653], [4.547, 10.811, 6.438], [9.375, 5.323, 1.758], [1.38, 3.02, 5.197]]}}, "run_times": ["melt and quench on the learned potential PET-MAD-S 1.6 (with VASP's single points, to correct its pressure), 6 runs (100 to 102 atoms): 4,306 to 7,205 s each on 4 vCPUs (AMD EPYC, Intel Xeon).", "r²SCAN+rVV10 relaxation in VASP, 6 runs (100 to 102 atoms): 306 to 1,449 s each on 16 vCPUs (AMD EPYC).", "r²SCAN response to a field in VASP, 4 runs (100 to 102 atoms): 1,225 to 3,439 s each on 16 vCPUs (AMD EPYC).", "r²SCAN+rVV10 force constants in VASP, 4 runs (100 to 102 atoms): 481 to 810 s each on 16 vCPUs (AMD EPYC, Intel Xeon).", "r²SCAN+rVV10 elastic constants in VASP, 6 runs (100 to 102 atoms): 842 to 1,749 s each on 16 vCPUs (AMD EPYC, Intel Xeon).", "HSE06 levels in VASP, 4 runs (100 to 102 atoms): 135 to 569 s each on 16 vCPUs (AMD EPYC, Intel Xeon).", "r²SCAN optical spectrum in VASP, 4 runs (100 to 102 atoms): 891 to 1,312 s each on 16 vCPUs (AMD EPYC)."]}